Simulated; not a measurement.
{"formula": "ZnV2O(PO4)2", "space_group": "Pnma", "property": "refractive index and optical absorption", "method": {"name": "r²SCAN+U by independent particles, moved to HSE06's gap, without excitons, local fields, phonons or spin–orbit coupling", "program": "dft", "known_error": "We have no test on magnets, and in our tests on 54 other crystals with direct gaps over 1.2 eV, it missed the refractive index measured below the gap by 3% on average."}, "notes": ["The onsets share the error of HSE06's gap. In our tests on seven magnetic oxides of Ti or V, HSE06's gap was 0.9 to 2.2 eV wider than the measured one.", "The remaining notes are on the crystal's structure and ground state.", "In our tests on oxides, the gap in r²SCAN with a U missed measured ones by 0.5 eV on average, and was about as often too wide as too narrow.", "r²SCAN+U can choose the wrong magnetic order, or give one to a crystal that really has none."], "caution": "Some of these results are doubtful; see the notes after them.", "values": {"refractive_index_at_long_wavelengths": 1.85, "electronic_permittivity": 3.43, "refractive_index_at_589_nm": 1.92, "refractive_index_at_589_nm_by_polarisation": {"along a": 1.9, "along b": 2.0, "along c": 1.87}, "birefringence_at_long_wavelengths": 0.092, "birefringence_at_589_nm": 0.131, "abbe_number": null, "onset_of_direct_absorption_at_1_per_μm_eV": 2.66, "onset_above_band_gap_eV": 0.1, "onset_of_direct_absorption_at_10_per_μm_eV": 3.4, "direct_absorption_at_589_nm_per_μm": 0, "efficiency_of_an_ideal_solar_cell_0.5_μm_thick_by_direct_absorption_percent": 9.2}, "structure": {"cell": {"a": 14.175, "b": 6.21, "c": 7.23}, "sites": [["Zn", "4c", 0.2274, 0.25, 0.0742], ["V", "4a", 0, 0, 0], ["V", "4c", 0.1233, 0.25, 0.6463], ["P", "4c", 0.3066, 0.25, 0.6122], ["P", "4c", 0.4273, 0.25, 0.1291], ["O", "4c", -0.0007, 0.25, 0.5198], ["O", "4c", 0.0493, 0.25, 0.8682], ["O", "4c", 0.234, 0.25, 0.4553], ["O", "4c", 0.247, 0.25, 0.7937], ["O", "4c", 0.4737, 0.25, 0.3217], ["O", "8d", 0.1349, 0.5381, 0.1061], ["O", "8d", 0.1432, 0.5608, 0.6188]], "relaxed_in": "r²SCAN+U (U = 1 eV on V)", "starting_structure": "a calculated one from the Materials Project"}, "ground_state": {"method": "r²SCAN+U", "program": "dft", "energy_above_hull_meV_per_atom": 56, "magnetic_order": "ferromagnetic", "kind_of_order_is_decided_in_this_method": false}, "notes_on_the_results": {"notes": ["Every transition is moved up by 1.50 eV, which makes the least direct gap 2.56 eV, as in HSE06. That is also its band gap.", "The transition across r²SCAN+U's least direct gap, at Γ, is forbidden or nearly so: its Kane energy 2|p|²/m is under 0.01 eV. No transition at that point up to 3.0 eV higher has a mean Kane energy of 1 eV.", "Some polarisation reaches 1 per μm at 2.65 eV, and at 2.85 eV all of them do, a spread of 0.20 eV. By axis, it is first reached at 2.85 eV along a, 2.65 eV along b and 2.82 eV along c.", "Up to 10 eV, the mean ε₂, smoothed by 0.1 eV, has peaks of 0.80 at 2.8 eV, 1.3 at 3.5 eV, 1.2 at 5.8 eV and 3.3 at 9.1 eV.", "The mean index rises by 0.1186 from 656 to 486 nm, for an Abbe number of 7.8, which doesn't count, since the crystal absorbs at or near those wavelengths.", "Sunlight (AM1.5G) offers 5.5 mA/cm² above the band gap of 2.56 eV, of which a film 500 nm thick on a mirror, with no reflection at its front, absorbs 4.5. With only the radiative loss of a perfect absorber with that gap, a film's efficiency would be 9.2%. That is as uncertain as the absorption near the edge.", "The shift exceeds the gap that it corrects, so the strength of the absorption near the edge is uncertain. Where that absorption is strong, the index is uncertain too, even at long wavelengths. In a magnet one shift for all transitions is crude, and those within an ion's own shell, which colour many such crystals, are missing.", "The remaining notes are on the crystal's structure and ground state.", "The magnetic order is undecided, since the lowest states are too close to rank with confidence.", "The gap depends on the order: in r²SCAN+U and on the same k-points, another state, with opposed spins and no net moment, has a gap that is 0.17 eV wider."]}, "run_times": {"this_property": ["HSE06 single point with band energies (56 atoms, 18 k-points, bands at 7 k-points, spin-polarised): 2.8 min on 32 vCPUs (AMD EPYC).", "r²SCAN+U single point with independent-particle optics (56 atoms, 64 k-points, 398 bands, k·p interpolation between the k-points, spin-polarised): 7.1 min on 16 vCPUs (Intel Xeon).", "r²SCAN+U single point with independent-particle optics (56 atoms, 64 k-points, 1 k-point for the optics, 109 empty bands, spin-polarised): 3.5 min on 16 vCPUs (Intel Xeon).", "Together these used 4.3 vCPU-hours."]}}